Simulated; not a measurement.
{"formula": "Mo2CrB2", "space_group": "P4/mbm", "property": "altermagnetism and spin splitting", "method": {"name": "r²SCAN", "program": "dft", "known_error": "Its classing of a given order agreed with a second analysis for all 137 antiferromagnets in our tests, so it is as sure as the calculated order and structure."}, "notes": ["The remaining notes are on the crystal's structure and ground state.", "r²SCAN can give a metal moments that are too large, or that the real one lacks, and can choose the wrong order."], "structure": {"cell": {"a": 5.829, "c": 3.107}, "sites": [["Mo", "4g", 0.1775, 0.6775, 0], ["Cr", "2b", 0, 0, 0.5], ["B", "4h", 0.3866, 0.8866, 0.5]], "relaxed_in": "r²SCAN", "starting_structure": "a calculated one from the Materials Project"}, "values": {"is_altermagnet": false, "largest_spin_moment_within_a_sphere_μB": 1.1, "best_other_order_less_best_altermagnet_meV_per_magnetic_atom": -16}, "ground_state": {"method": "r²SCAN", "program": "dft", "energy_above_hull_meV_per_atom": 0, "magnetic_order": "antiferromagnetic"}, "notes_on_the_results": {"notes": ["In the calculated order, spins are parallel out to 3.11 Å, and opposed in half of the Cr–Cr pairs at 4.12 Å and in half at 5.16 Å. The real crystal's pattern can be another.", "It isn't an altermagnet, since a translation takes one spin's atoms to the other's, which makes the two spins' bands the same at every k-point. Of the orders that were searched, the best altermagnet lies 16 meV per Cr higher. That compares the best order of each sort on the structure and k-points of the search's rougher runs, and so leaves out what each gains by relaxing."]}}